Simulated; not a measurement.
{"formula": "KBa4Bi3O", "space_group": "I4/mcm", "property": "electronic permittivity and Born charges", "method": {"name": "HSE06 perturbation theory, with the ions held, on the structure from r²SCAN+rVV10", "program": "dft", "known_error": "In our tests of HSE06 on 19 crystals without moments, the electronic permittivity was typically 2% from the measured one, and at worst 35% too low."}, "notes": ["The indices and the reflectance, at normal incidence, hold well below the gap and above the vibrations, and the polarisability is by Clausius and Mossotti's relation. A single permittivity is a mean over directions, and the single index and the reflectance follow from the mean electronic permittivity. The principal indices are listed lowest first, and the birefringence is their spread.", "Tensors have x along a and y in the plane of a and b, and a Born tensor is that of the atom at its site's listed position, with a row for each direction of the field. An element's sites are numbered in the structure's order.", "The structure's stability wasn't tested in HSE06.", "The values leave out spin–orbit coupling.", "The remaining notes are on the crystal's structure and ground state.", "Without spin–orbit coupling, the gap in r²SCAN+rVV10 of a compound of Pb, Bi or Po can be far wider than the real one, as it is in PbTe and Bi₂Te₃.", "With spin–orbit coupling a gap in r²SCAN+rVV10 is usually too narrow, so it needn't be nearer the real one than the gap without."], "caution": "Some of these results are doubtful; see the notes after them.", "structure": {"cell": {"a": 8.984, "c": 16.712}, "sites": [["K", "4c", 0, 0, 0], ["Ba", "16l", 0.1563, 0.6563, 0.1555], ["Bi", "4a", 0, 0, 0.25], ["Bi", "8h", 0.3794, 0.8794, 0], ["O", "4b", 0, 0.5, 0.25]], "relaxed_in": "r²SCAN+rVV10", "starting_structure": "a measured one from the Crystallography Open Database"}, "values": {"electronic_permittivity": 7.58, "refractive_index": 2.75, "principal_refractive_indices": [2.73, 2.765, 2.765], "birefringence": 0.035, "reflectance_below_the_gap": 0.218, "electronic_polarisability_Å3_per_formula_unit": 55.3, "electronic_permittivity_tensor": [[7.65, 0, 0], [0, 7.65, 0], [0, 0, 7.45]], "born_charges_e": [{"site": "K", "mean": 1.07, "tensor": [[1.04, -0.31, 0], [0.31, 1.04, 0], [0, 0, 1.14]]}, {"site": "Ba", "mean": 2.38, "tensor": [[2.29, 0.39, -0.34], [0.39, 2.29, -0.34], [-0.15, -0.15, 2.56]]}, {"site": "Bi1", "mean": -2.96, "tensor": [[-3.1, 0, 0], [0, -3.1, 0], [0, 0, -2.69]]}, {"site": "Bi2", "mean": -2.14, "tensor": [[-2.06, 0.12, 0], [0.12, -2.06, 0], [0, 0, -2.31]]}, {"site": "O", "mean": -3.35, "tensor": [[-3.0, 0, 0], [0, -3.0, 0], [0, 0, -4.05]]}]}, "ground_state": {"method": "r²SCAN+rVV10", "program": "dft", "energy_above_hull_meV_per_atom": 0, "magnetic_order": "none"}, "notes_on_the_results": {"notes": ["Those differ slightly, which adds to the error of any difference between the runs, and can by itself fail a check.", "The field's k-mesh was a little too coarse. So HSE06's response is corrected by two thirds of the change that r²SCAN shows from that mesh to a converged one, since HSE06's electronic permittivity changed by about that share in our tests. Uncorrected, the mean electronic permittivity is 7.40.", "Where the gap without exact exchange is narrow or closed, as it is here, HSE06's electronic permittivity can be far off."]}, "run_times": {"this_property": ["HSE06 single point (18 atoms, 16 k-points): 35 s on 16 vCPUs (AMD EPYC).", "HSE06 DFPT permittivity and Born charges with their ground state (18 atoms, 16 k-points): 23 min on 32 vCPUs (AMD EPYC).", "r²SCAN DFPT permittivity and Born charges with their ground state (18 atoms, 16 k-points): 2.1 min on 16 vCPUs (AMD EPYC).", "r²SCAN DFPT permittivity and Born charges with their ground state (18 atoms, 32 k-points, further k-points of its own for the field's response): 79 s on 16 vCPUs (AMD EPYC).", "Together these used 13 vCPU-hours."]}}